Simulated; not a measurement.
{"step": "ZrI4* + Si* → ZrI3* + SiI*", "face": "ZrSi₂(021)", "about": "Part of a network of reactions for the thermal atomic layer deposition of ZrSi2 on itself. The slab was cut from the crystal at rev-vdW-DF2's lattice (a = 3.698, b = 14.789, c = 3.674 Å), and is 8.9 Å thick, with its lowest 56% of atoms held and Si outermost. In rev-vdW-DF2 it had the lowest surface energy, by only 2.8%, of 36 endings of 9 low-index faces that aren't polar, each in its smallest cell, at chemical potentials midway between those of the film's equilibria with its two neighbouring solids. In rev-vdW-DF2's tests of this slab with Cl, CO and an adatom, a finer k-mesh than the energies' moved an energy of adsorption by up to 0.02 eV (1.3%), a wider cell (where the site was the same) by 0.03 eV (2.3%), and more held layers by 0.10 eV (7.1%), where the percentages are of those energies' mean size. By rev-vdW-DF2's static energies this ending would take up more Si even at the film's Si-poor limit, so a lone fragment here binds to a face that would probably be partly covered.", "method": "Plane-wave PAW DFT in our DFT code. rev-vdW-DF2 made the structures and vibrations, from starts that learned potentials proposed, and r²SCAN+rVV10, optB88-vdW and RPBE are single points on those structures. optB88-vdW is close kin to rev-vdW-DF2, so their agreement shows little, and RPBE has no dispersion, so it binds large fragments too weakly. A star marks what is adsorbed. Each fragment is alone in its cell on a clean face, where a film that grows is crowded and rough. Energies are electronic, with no zero-point energy unless they say so. The slab is Zr18Si36, with its lowest 30 atoms held, in a cell of 0.92 nm² by 27.5 Å, with a dipole correction. Its k-mesh is 2×2 shifted for structures and 3×3 for energies, which are extrapolated from a Gaussian smearing of 0.2 eV. Each energy had a search for lower electronic states. rev-vdW-DF2's also tested for a magnet, and the other methods have spin only where it found one. Wavenumbers are with the slab held still, so by the reduced mass the stretch of a bond to one of its atoms is too low, by up to about half where that atom is much the lighter. Reactants and products are each at their lowest found, and apart, from runs that aren't among those timed here. For a metal complex that any cycle doses, a whole silane, H2, O2, O3 and N2O, that is only among the forms in which it lands from the gas. Atoms count as bonded within 1.22 times the sum of their covalent radii plus 0.1 Å, and hollows of different stacking aren't told apart.", "search": "The learned potential PET-MAD began 18 scans and 40 guesses with the bonds half made, and refined the lowest, which it also tried at 24 other places. Another learned potential climbed from 32 copies of the lowest tops. DFT tried 3 of the lowest paths, and a lower one may exist. Moves between sites and conformers are taken to be faster than the step. One calculator jumped between all these structures, which is the likely cause of any warning on its trajectory's energy.", "known_errors": ["Against 15 barriers of small molecules on Ru, Rh, Ir and NiAl, derived from measurements (three are those of functionals that match molecular beams, one of them RPBE), the mean absolute error was 0.41 eV (46% of the mean size) in rev-vdW-DF2, 0.50 (55%) in r²SCAN+rVV10, 0.35 (39%) in optB88-vdW and 0.16 (18%) in RPBE. On average rev-vdW-DF2 put the 7 from the gas 0.56 eV (77%) too low, the 5 splittings on the surface 0.29 eV (31%) too low and the 3 recombinations 0.28 eV (22%) too high. In rev-vdW-DF2, 29 differences between them of over 0.2 eV (0.87 on average) were 58% off, and 86% had the right sign. So rev-vdW-DF2 missed our pass mark (0.2 eV and 25%, with differences under 50% off and 85% right in sign). RPBE met it. Trends between faces are barely tested. No measured case had a halogen, a precursor or a large ligand, or was on Mo or a silicide.", "In all 26 whole reactions that were checked against tabulated enthalpies (of metal halides, carbonyls and RuO₄), all four methods put the way from the gaseous precursor to the film too far uphill, by a mean 1.6 to 1.9 eV a molecule (47% to 57% of the mean size). Their spread doesn't show this error, and how it's shared among the steps is unknown.", "A random 162 steps were searched again on PET-MAD alone, about three times as hard and from another seed. In rev-vdW-DF2 its top was over 0.1 eV lower (about 14% of a typical barrier) in 24, and that much higher in 11. Only 10 of the lower ones were converged saddles that lead to the products, and those were at most 0.5 eV lower.", "As a test of the program alone, VASP made r²SCAN+rVV10 single points on the same structures for 1099 steps of smaller fragments without spin. Its barriers differed from our DFT code's by a mean 0.004 eV (0.6% of their mean size), and by at most 0.03."], "outcome": "The top is a saddle that was converged on DFT's forces, with a negative curvature along its mode. DFT relaxations from its two sides gave the structures before and after it. Those could stop at 0.05 eV/Å, so either may be a shelf and no true minimum.", "top_above_the_reactants_eV": {"rev-vdW-DF2": 0.36, "r²SCAN+rVV10": 0.51, "optB88-vdW": 0.34, "RPBE": 0.71, "range": "0.37 eV, 77% of their mean size (0.17 eV without RPBE)"}, "reaction_energy_eV": {"rev-vdW-DF2": -0.4, "r²SCAN+rVV10": -0.34, "optB88-vdW": -0.24, "RPBE": -0.36, "range": "0.16 eV, 48% of their mean size (0.16 eV without RPBE)", "signs": "agree"}, "rates": {"about": "By transition-state theory, at kT/h over the highest in free energy of the top and the two sides, with no tunnelling, diffusion or count of equivalent paths. Where two fragments meet, a constant is per site, and is to be multiplied by both coverages. The adsorbate's atoms vibrate harmonically on a rigid slab, with imaginary modes and those under 50 cm⁻¹ raised to that, which understates the entropy of what is loosely bound.", "°C": [200, 300, 400], "forward": {"rev-vdW-DF2_zero_point_change_to_the_top_eV": -0.01, "rev-vdW-DF2_prefactor_over_the_top_at_300_°C_per_s": "1.3e+12", "log10_rate_constant_per_s": {"rev-vdW-DF2": [8.3, 9.0, 9.4], "r²SCAN+rVV10": [6.8, 7.7, 8.4], "optB88-vdW": [8.6, 9.2, 9.6], "RPBE": [4.6, 5.9, 6.9], "range": [4.0, 3.3, 2.7], "range_without_RPBE": [1.8, 1.5, 1.2]}}, "backward": {"rev-vdW-DF2_zero_point_change_to_the_top_eV": -0.01, "rev-vdW-DF2_prefactor_over_the_top_at_300_°C_per_s": "2.1e+12", "log10_rate_constant_per_s": {"rev-vdW-DF2": [4.3, 5.7, 6.7], "r²SCAN+rVV10": [3.4, 5.0, 6.1], "optB88-vdW": [6.3, 7.4, 8.1], "RPBE": [1.1, 3.0, 4.4], "range": [5.2, 4.4, 3.7], "range_without_RPBE": [2.9, 2.4, 2.0]}}}, "in_rev-vdW-DF2": {"apart": {"ZrI4*": "Zr to 2 Si and 2 Zr; I to 1 Si and 1 Zr; I to 1 Zr", "Si*": "Si to 2 Si and 2 Zr", "ZrI3*": "Zr to 3 Si and 3 Zr; I to 1 Zr (×3)", "SiI*": "Si to 3 Si and 2 Zr"}, "along_the_path": {"before": {"eV_against_the_top_on_the_structures_mesh": -0.01, "parting_Zr1–I3_Å": 2.85, "forming_I3–Si6_Å": 3.98, "bonded": "Zr to 2 Si and 1 Zr; I to 1 Zr (×2); Si to 2 Si and 2 Zr"}, "top": {"eV_against_the_top_on_the_structures_mesh": 0.0, "parting_Zr1–I3_Å": 2.96, "forming_I3–Si6_Å": 3.79, "bonded": "Zr to 2 Si and 3 Zr; I to 1 Zr (×2); Si to 2 Si and 2 Zr"}, "after": {"eV_against_the_top_on_the_structures_mesh": -0.31, "parting_Zr1–I3_Å": 4.49, "forming_I3–Si6_Å": 2.56, "bonded": "Zr to 3 Si and 3 Zr; I to 1 Zr (×4); Si to 2 Si and 2 Zr"}}, "at_the_top": {"bonds_to_the_slab_Å": {"Zr1–Si(s)": [2.75, 2.77], "Zr1–Zr(s)": [3.82, 3.83, 3.85], "I4–Zr(s)": [3.08], "I5–Zr(s)": [3.1], "Si6–Si(s)": [2.3, 2.34], "Si6–Zr(s)": [2.9, 3.29]}, "own_bonds_Å": {"Zr1–I2": 2.78, "Zr1–I3": 2.96, "Zr1–I4": 2.91, "Zr1–I5": 2.92}, "bader_charge_e": -0.28, "bader_charges_e": {"Zr1": 1.64, "I2": -0.47, "I3": -0.42, "I4": -0.51, "I5": -0.51, "Si6": -0.01}, "work_function_eV": {"clean": 4.95, "with_it": 5.19}, "d_band_centre_of_the_bonded_atoms_when_clean_eV": 1.3, "largest_move_of_a_slab_atom_Å": 0.21, "wavenumbers_cm-1": "10i 26 27 37 45 64 66 67 79 81 98 102 106 152 172 194 230 309", "structure_Å": "Zr1 0.00 0.00 1.58; I2 0.74 -2.31 2.94; I3 2.68 1.02 2.31; I4 -2.80 -0.57 2.17; I5 -0.75 2.76 2.20; Si6 4.99 3.76 1.11; Zr(s) 2.00 -1.37 -1.37; Zr(s) -2.94 -0.26 -0.89; Zr(s) -0.89 2.78 -0.90; Si(s) -0.57 -1.75 -0.49; Si(s) 1.35 1.15 -0.53; Zr(s) 4.07 1.69 -1.27; Zr(s) 6.16 4.78 -1.34; Si(s) 3.37 4.40 -0.38; Si(s) 6.48 2.30 0.06"}}, "run_times": ["a search for a fragment's poses with the learned potential PET-MAD (59 atoms): 774 s on 16 vCPUs (AMD EPYC).", "a search for a step's saddles with the learned potential PET-MAD (60 atoms): 992 s on 16 vCPUs (AMD EPYC).", "rev-vdW-DF2 search for a saddle and its ends in our DFT code, with the learned potential PET-MAD choosing the steps, 2 runs (60 atoms): 453 to 1,573 s each on 16 vCPUs (AMD EPYC, Intel Xeon).", "rev-vdW-DF2 relaxation of a slab in our DFT code (54 atoms): 18 s on 16 vCPUs (AMD EPYC).", "rev-vdW-DF2 single point on a slab in our DFT code, with a search for lower electronic states, 3 runs (54 to 60 atoms): 10 to 330 s each on 16 vCPUs (AMD EPYC, Intel Xeon).", "r²SCAN+rVV10 single point on a slab in our DFT code, with a search for lower electronic states, 2 runs (54 to 60 atoms): 175 to 227 s each on 16 vCPUs (Intel Xeon).", "optB88-vdW single point on a slab in our DFT code, with a search for lower electronic states, 2 runs (54 to 60 atoms): 23 to 75 s each on 16 vCPUs (AMD EPYC, Intel Xeon).", "RPBE single point on a slab in our DFT code, with a search for lower electronic states, 2 runs (54 to 60 atoms): 23 to 42 s each on 16 vCPUs (Intel Xeon).", "searches for saddles and their ends with a learned potential, and not DFT (60 atoms): 26 s on one shared H100.", "rev-vdW-DF2 force constants of an adsorbate by finite differences in our DFT code (60 atoms): 805 s on 16 vCPUs (Intel Xeon)."]}